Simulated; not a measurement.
{"formula": "NaV2O4", "space_group": "P-1", "property": "relaxed structure and ground state", "method": {"name": "BLYP", "program": "dft", "in_general": "The crystal is relaxed with density functional theory in a plane-wave PAW code, using BLYP, a GGA functional, with spin. DFT starts from a learned potential's guess (PET-MAD or PET-OMat) where that lies near the starting structure, and from the starting structure too where the guess goes far. A few collinear magnetic orders are tried wherever a moment survives, and the relaxation keeps the starting symmetry unless such an order lowers it. All this is at 0 K, for perfectly ordered crystals, without zero-point energy, spin–orbit coupling, a Hubbard U or long-range dispersion forces.", "caveats": ["The ground state's runs didn't search the filling of the open d or f shell, so a state of lower energy, perhaps with a gap, may have been missed."]}, "notes": ["The crystal began in space group C2/c with 14 atoms in the primitive cell, and lost some of that symmetry."], "caution": "Some of these results are doubtful; see the notes after them.", "structure": {"cell": {"a": 5.085, "b": 5.862, "c": 6.083, "alpha": 104.47, "beta": 98.88, "gamma": 90.07}, "sites": [["Na", "2i", 0.198, 0.2428, 0.4938], ["V", "2i", 0.2421, 0.3842, 0.0108], ["V", "2i", 0.2466, 0.8677, 0.9977], ["O", "2i", 0.0484, 0.5709, 0.8037], ["O", "2i", 0.0498, 0.0799, 0.8179], ["O", "2i", 0.4384, 0.1707, 0.173], ["O", "2i", 0.4562, 0.6702, 0.1764]], "relaxed_in": "BLYP", "starting_structure": "a measured one from the Crystallography Open Database", "before_relaxation": {"space_group": "C2/c", "cell": {"a": 11.841, "b": 5.71, "c": 4.971, "beta": 105.32}, "sites": [["Na", "4e", 0, 0.199, 0.25], ["V", "8f", 0.2487, 0.1334, 0.7698], ["O", "8f", 0.1478, 0.124, 0.0176], ["O", "8f", 0.1614, 0.372, 0.5318]]}}, "values": {"volume_Å3_per_atom": 12.38, "density_g_per_cm3": 3.62, "formation_energy_eV_per_atom": -2.369, "band_gap_eV": 0.0, "magnetic_order": "ferromagnetic", "net_spin_moment_μB_per_formula_unit": 3.0, "largest_atomic_spin_moment_μB": 1.16}, "measured": ["The calculation began from the structure of COD 4330682 (Didier et al., Inorganic Chemistry, 2012, doi:10.1021/ic301505e)."], "notes_on_the_results": {"notes": ["Relaxed NaV₂O₄: space group P-1, 14 atoms in the primitive cell, 12.38 Å³ per atom, 3.62 g/cm³", "Neighbours: Na has 6 O at 2.40 to 2.60 Å [distorted NaO₆ trigonal prism]. V1 and V2 have 6 O at 1.96 to 2.03 Å [VO₆ octahedron, angles 82 to 98°]. O1 and O2 have 3 V at 1.97 to 2.03 Å and 2 Na at 2.49 to 2.60 Å. O3 and O4 have 3 V at 1.96 to 2.03 Å and 1 Na at 2.40 to 2.41 Å. The shortest V–V distance is 2.81 Å, Na–V 3.02 Å and Na–Na 3.51 Å.", "Formation energy: −2.369 eV per atom, from bcc Na (space group Im-3m), bcc V (space group Im-3m) and O₂ molecules.", "Magnetism: undecided, since an order that lay near or below parallel spins in rougher runs has no final run on this structure. The results here are for the lowest that has one, which is ferromagnetic, with a net moment of 3.00 μB per formula unit (μ₀M = 0.403 T). The moments within atomic spheres, whose radii are about 0.4 of each atom's shortest bond and so grow with it, are V1 1.10, V2 1.16 μB.", "This is the lowest state found from 25 collinear starts. On one structure from earlier in the search, far from the final one, rougher runs with fewer k-points give the states these energies in meV per V, by the share of V–V pairs that are opposed: parallel, 0; none at 2.92 Å and all at 6.01 Å, +0.2; half at 2.92 Å and none at 6.01 Å, +15.5; 1/3 at 2.92 Å and all at 6.01 Å, +17.8. With each relaxed and with the full k-points, the best other state of short period (half at 2.92 Å and all at 6.01 Å) lies 6.1 meV per V higher. That state (half at 2.92 Å and all at 6.01 Å) ends in a cell of another shape, which differs from this one by a strain of up to 24%, so the difference isn't a coupling of the spins alone. An order that turns over less often, as with two layers up and two down, or unevenly, as with one spin in four, lies closer to parallel spins, at +4.7 meV per V with the full k-points, but isn't counted as the best other state. The list leaves out further states, from +39 up.", "Parallel spins gain 8.2 meV per V by a distortion that changes the crystal's symmetry, to which an opposed order led.", "Another order, which lay 0.2 meV per V above parallel spins in the rougher runs, has no final run on this state's structure. So their lead may be smaller, and none is counted.", "Band gap (BLYP): none, so it is a metal. The density of states at the Fermi level, averaged over about 0.1 eV, is 0.47 per eV per atom. Its spin polarisation is 100%, in favour of the majority spin. It is a half-metal: the minority spin has a gap of 2.95 eV, with the Fermi level 2.64 eV above the gap's lower edge."], "on_the_method": {"caveats": ["Another order, which lay 0.2 meV per V above parallel spins in the rougher runs, has no final run on this state's structure. So their lead may be smaller, and none is counted."]}}, "run_times": {"this_calculation": ["BLYP single point, 16 runs (14 atoms): from 4 s (120 k-points, light settings) to 14 s (144 k-points, spin-polarised, light settings) on 4 vCPUs (AMD EPYC), summing to 2.5 min.", "BLYP single point, 31 runs (spin-polarised): from 6 s (28 atoms, 60 k-points, light settings) to 2.9 min (56 atoms, 192 k-points) on 16 vCPUs, summing to 13 min.", "BLYP relaxation, 13 runs (spin-polarised): from 16 s (28 atoms, 120 k-points, 2 steps) to 2.5 min (56 atoms, 60 k-points, 13 steps) on 16 vCPUs, summing to 13 min.", "BLYP single point with band energies, 3 runs (14 atoms, 540 k-points, spin-polarised): from 21 s (bands at 30 k-points) to 33 s (bands at 621 k-points) on 16 vCPUs (AMD EPYC), summing to 76 s.", "Together these used 7.4 vCPU-hours."]}}